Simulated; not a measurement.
{"formula": "La2Be2GeO7", "space_group": "P-42_1m", "property": "orbital make-up of the electronic states", "method": {"name": "r²SCAN, with Löwdin's projections of the states", "program": "our DFT code", "known_error": "In our tests on 61 crystals, our DFT code and VASP agreed within 0.05 eV on a centre and 1 point on a share nine times in ten, but another choice of orbitals often changes a share by 10 to 60% of itself, and typically moves a centre by 0.1 eV, or by 0.3 for an early metal's d and 0.7 for a metal's p."}, "notes": ["Our DFT code projects the states on free atoms' orbitals, made orthogonal by Löwdin's method, and our own script averages over energy, so counts and shares are approximate.", "A shell's centre is the mean energy of the middle 80% of its filled states, over all its element's atoms, and its marks are the means around their 10% and 90% points. Its count includes its share of the bonds, so a formally empty shell has one too.", "What a shell has below the lowest energy that is counted, as in the 2s bands of N, O and F, is left out, so its count can be short.", "Energies are from the valence-band top, and states are counted down to −12 eV, or −17 for Ge 4s. A shell may have gaps between its marks, so its centre is a mean and needn't be a level. Weight in a distant band can pull a mark far out, and the centre too.", "The shares of the highest filled and the lowest empty state are means over any states that are degenerate with them. Those within 0.3 eV can differ, since a flatter band nearby can outweigh that state.", "The d shell of La is wide enough to take in part of the neighbours' states, so its weight in the filled states can be too high.", "The f shell of La is empty in the free atom, so its count is mixed in from other states, and its weight in the filled states depends much on the projection.", "r²SCAN puts the empty f levels of La too low, so their share of the lowest empty states can be too high.", "The remaining notes are on the crystal's structure and ground state.", "The gap in r²SCAN is typically 20 to 30% too narrow, by our tests."], "caution": "Some of these results are doubtful; see the notes after them.", "structure": {"cell": {"a": 7.682, "c": 4.959}, "sites": [["La", "4e", 0.1608, 0.6608, 0.498], ["Be", "4e", 0.3672, 0.8672, 0.0372], ["Ge", "2a", 0, 0, 0], ["O", "2c", 0, 0.5, 0.8357], ["O", "4e", 0.3577, 0.8577, 0.7191], ["O", "8f", 0.077, 0.1735, 0.803]], "relaxed_in": "r²SCAN", "starting_structure": "a measured one from the Crystallography Open Database"}, "values": {"filled_shells": {"La 5d": {"electrons_per_atom": 1.1, "centre_eV": -2.35, "lower_mark_eV": -4.6, "upper_mark_eV": -0.8}, "La 4f": {"electrons_per_atom": 0.2, "centre_eV": -1.52, "lower_mark_eV": -3.8, "upper_mark_eV": -0.4}, "Ge 4s": {"electrons_per_atom": 0.6, "centre_eV": -7.32, "lower_mark_eV": -8.1, "upper_mark_eV": -6.0}, "Ge 4p": {"electrons_per_atom": 1.0, "centre_eV": -4.4, "lower_mark_eV": -5.3, "upper_mark_eV": -2.9}, "O 2p": {"electrons_per_atom": 4.9, "centre_eV": -2.22, "lower_mark_eV": -4.8, "upper_mark_eV": -0.6}}, "shares_within_0.3_eV_of_the_valence_band_top_percent": {"O 2p": 89, "La 4f": 3, "La 5d": 2, "the rest": 6}, "shares_within_0.3_eV_of_the_conduction_band_bottom_percent": {"La 5d": 16, "Ge 4s": 13, "La 4f": 12, "O 2p": 10, "the rest": 48}, "shares_of_the_highest_filled_state_percent": {"O 2p": 87, "La 5d": 3, "La 4f": 2, "the rest": 8}, "shares_of_the_lowest_empty_state_percent": {"Ge 4s": 14, "O 2p": 10, "La 5d": 9, "La 4f": 2, "the rest": 65}}, "ground_state": {"method": "r²SCAN", "program": "our DFT code", "energy_above_hull_meV_per_atom": 0, "magnetic_order": "none"}, "notes_on_the_results": {"notes": ["The rest of the states lies in shells that aren't named, such as most elements' outer s, or in no orbital, as between the atoms. At the conduction-band bottom it is so large that the named shells are a poor description. Most metals' empty p shells aren't projected on, so their neighbours' counts and shares take in part of that weight."]}, "run_times": {"this_property": ["Our DFT code, r²SCAN single point with density of states (24 atoms, 80 k-points, 704-point k-mesh for the density of states): 48 s on 16 vCPUs (AMD EPYC)."]}}